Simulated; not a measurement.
{"formula": "Ba3LaAl8", "space_group": "R3m", "property": "orbital make-up of the electronic states", "method": {"name": "r²SCAN, with Löwdin's projections of the states", "program": "our DFT code", "known_error": "In our tests on 61 crystals, our DFT code and VASP agreed within 0.05 eV on a centre and 1 point on a share nine times in ten, but another choice of orbitals often changes a share by 10 to 60% of itself, and typically moves a centre by 0.1 eV, or by 0.3 for an early metal's d and 0.7 for a metal's p."}, "notes": ["Our DFT code projects the states on free atoms' orbitals, made orthogonal by Löwdin's method, and our own script averages over energy, so counts and shares are approximate.", "A shell's centre is the mean energy of the middle 80% of its filled states, over all its element's atoms, and its marks are the means around their 10% and 90% points. Its count includes its share of the bonds, so a formally empty shell has one too.", "Energies are from the Fermi level, and states are counted down to −12 eV, or −17 for Ba 5p, La 5d and Al 3p. A shell may have gaps between its marks, so its centre is a mean and needn't be a level. Weight in a distant band can pull a mark far out, and the centre too.", "Densities of states are of both spins, and are converged to about 5%, except beside narrow peaks and in dips. Those at the Fermi level are averaged over about 0.1 eV, so beside a steep edge they take in its tail.", "The rest of the states lies in shells that aren't named, such as most elements' outer s, or in no orbital, as between the atoms. Most metals' empty p shells aren't projected on, so their neighbours' counts and shares take in part of that weight.", "The empty d shell of Ba is projected on for the shares, and not for the counts.", "The d shells of Ba and La are wide enough to take in part of the neighbours' states, so their weight in the filled states and at the Fermi level can be too high.", "The f shell of La is empty in the free atom, so its count is mixed in from other states, and its weight in the filled states and at the Fermi level depends much on the projection.", "These states are calculated without spin–orbit coupling, which would split Ba 5p."], "structure": {"cell": {"a": 5.944, "c": 29.032}, "sites": [["Ba", "3a", 0, 0, 0], ["Ba", "3a", 0, 0, 0.1238], ["Ba", "3a", 0, 0, 0.498], ["La", "3a", 0, 0, 0.6233], ["Al", "3a", 0, 0, 0.3114], ["Al", "3a", 0, 0, 0.8105], ["Al", "9b", 0.166, 0.834, 0.897], ["Al", "9b", 0.1687, 0.8313, 0.3924]], "relaxed_in": "r²SCAN", "starting_structure": "a calculated one from the Alexandria database"}, "values": {"filled_shells": {"Ba 5p": {"electrons_per_atom": 5.9, "centre_eV": -13.55, "lower_mark_eV": -14.1, "upper_mark_eV": -12.2}, "La 5d": {"electrons_per_atom": 2.4, "centre_eV": -1.98, "lower_mark_eV": -5.7, "upper_mark_eV": -0.3}, "La 4f": {"electrons_per_atom": 0.2, "centre_eV": -1.2, "lower_mark_eV": -3.8, "upper_mark_eV": -0.2}, "Al 3p": {"electrons_per_atom": 2.4, "centre_eV": -2.44, "lower_mark_eV": -7.1, "upper_mark_eV": -0.5}}, "states_at_the_fermi_level_per_eV_per_atom": 0.39, "mean_states_per_eV_per_atom_in_ranges_from_the_fermi_level": {"−1.5 to 0 eV": 0.61, "−0.3 to 0 eV": 0.49, "0 to 0.3 eV": 0.42, "0 to 1.5 eV": 0.51}, "shares_at_the_fermi_level_percent": {"Al 3p": 47, "Ba 5d": 25, "La 5d": 12, "La 4f": 2, "the rest": 15}, "states_at_the_fermi_level_per_eV_per_atom_of_its_element": {"Ba 5d": 0.39, "La 5d": 0.54, "La 4f": 0.075, "Al 3p": 0.27}}, "ground_state": {"method": "r²SCAN", "program": "our DFT code", "energy_above_hull_meV_per_atom": 58, "magnetic_order": "none"}, "notes_on_the_results": {"notes": ["Within 1.5 eV of the Fermi level the density of states, per eV and atom and averaged over about 0.1 eV, is highest (1.09) at −1.30 eV. It stays above half of that from −1.83 to −1.02 eV, which reaches beyond those 1.5 eV. Within 1.5 eV of the Fermi level it is lowest (0.31) at +0.75 eV."]}, "run_times": {"this_property": ["Our DFT code, r²SCAN single point with density of states, 2 runs (12 atoms, 7×7×7 k-mesh, 13×13×13 k-mesh for the density of states): 37 to 46 s each on 16 vCPUs (AMD EPYC).", "Of these, the runs added for the analysis of the shells (methods run: r²SCAN) used 9.9 vCPU-minutes.", "Of these, the runs added for the analysis of the Fermi level (methods run: r²SCAN) used 12 vCPU-minutes.", "A calculation may also rest on runs that weren't added for it."]}}